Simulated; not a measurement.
{"formula": "Pd8In2Al", "space_group": "Immm", "property": "plasma frequency and Fermi velocity", "method": {"name": "r²SCAN", "program": "The DFT code and BoltzTraP2 26.3.1", "known_error": "In our tests on 28 metals, its plasma frequencies missed the measured ones by 13% in the median and were mostly too high, most of all in the magnets Fe and FeSn, at 1.7 and 2.6 times the measured."}, "notes": ["BoltzTraP2 interpolated the bands from 484 irreducible k-points. The sums over the Fermi surface are at 300 K, without spin–orbit coupling. The plasma frequency is Drude's, unscreened. All electrons are taken to have one mean free path λ, which isn't calculated. Correlations that make electrons heavier are left out."], "structure": {"cell": {"a": 4.496, "b": 5.942, "c": 13.269}, "sites": [["Pd", "4g", 0, 0.2546, 0], ["Pd", "4i", 0, 0, 0.1741], ["Pd", "8l", 0, 0.2398, 0.359], ["In", "4j", 0.5, 0, 0.3163], ["Al", "2b", 0, 0.5, 0.5]], "relaxed_in": "r²SCAN", "starting_structure": "a calculated one from the Alexandria database"}, "values": {"plasma_frequency_eV": 4.88, "rms_fermi_velocity_1e5_m_per_s": 7.14, "resistivity_times_mean_free_path_1e-16_ohm_m2": 15.7, "lowest_plasma_frequency_eV": 4.32, "highest_plasma_frequency_eV": 5.35, "resistivity_times_mean_free_path_along_best_axis_1e-16_ohm_m2": 13.7, "resistivity_times_mean_free_path_along_worst_axis_1e-16_ohm_m2": 19.9}, "ground_state": {"method": "r²SCAN", "program": "dft", "energy_above_hull_meV_per_atom": 79, "magnetic_order": "none"}, "notes_on_the_results": {"notes": ["The plasma frequency is 5.35 eV along c, 4.93 along a and 4.32 along b, with a root mean square of 4.88. On their own k-mesh, these sums have 0.29 states per eV and atom at the Fermi level.", "The resistivity times λ is 13.7 × 10⁻¹⁶ Ω m² along c, 14.7 along a and 19.9 along b, with a harmonic mean of 15.7."]}, "run_times": {"this_property": ["r²SCAN single point with band energies, 5 runs (11 atoms, 243 k-points): from 6 s (bands at 93 k-points) to 44 s (bands at 320 k-points) on 16 vCPUs, summing to 2.4 min.", "BoltzTraP2, band interpolation and Boltzmann transport, 3 runs (11 atoms, 6 bands): from 8 s (93 irreducible k-points) to 9 s (484 irreducible k-points) on 4 vCPUs (AMD EPYC), summing to 25 s.", "Together these used 40 vCPU-minutes."]}}